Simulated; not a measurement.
{"formula": "C18H15N3O", "space_group": "P-1", "property": "orbital make-up of the electronic states", "method": {"name": "r²SCAN+rVV10, with Löwdin's projections of the states", "program": "our DFT code", "known_error": "In our tests on 61 crystals, our DFT code and VASP agreed within 0.05 eV on a centre and 1 point on a share nine times in ten, but another choice of orbitals often changes a share by 10 to 60% of itself, and typically moves a centre by 0.1 eV, or by 0.3 for an early metal's d and 0.7 for a metal's p."}, "notes": ["Our DFT code projects the states on free atoms' orbitals, made orthogonal by Löwdin's method, and our own script averages over energy, so counts and shares are approximate.", "A shell's centre is the mean energy of the middle 80% of its filled states, over all its element's atoms, and its marks are the means around their 10% and 90% points. Its count includes its share of the bonds, so a formally empty shell has one too.", "Energies are from the valence-band top, and states are counted down to −12 eV. A shell may have gaps between its marks, so its centre is a mean and needn't be a level. Weight in a distant band can pull a mark far out, and the centre too.", "The shares of the highest filled and the lowest empty state are means over any states that are degenerate with them. Those within 0.3 eV can differ, since a flatter band nearby can outweigh that state.", "The rest of the states lies in shells that aren't named, such as most elements' outer s, or in no orbital, as between the atoms.", "The remaining notes are on the crystal's structure and ground state.", "In a crystal of molecules, the gap in r²SCAN+rVV10 was typically 35 to 45% narrower than by G₀W₀ in our tests."], "caution": "Some of these results are doubtful; see the notes after them.", "structure": {"cell": {"a": 7.869, "b": 9.086, "c": 10.497, "alpha": 78.52, "beta": 73.21, "gamma": 64.43}, "sites": [["C", "2i", 0.0105, 0.2419, 0.3327], ["C", "2i", 0.0419, 0.4857, 0.1595], ["C", "2i", 0.0252, 0.5866, 0.7205], ["C", "2i", 0.0555, 0.1258, 0.2289], ["C", "2i", 0.047, 0.9872, 0.6991], ["C", "2i", 0.0397, 0.3429, 0.8276], ["C", "2i", 0.1534, 0.3161, 0.7007], ["C", "2i", 0.1932, 0.9018, 0.5793], ["C", "2i", 0.2461, 0.4986, 0.5081], ["C", "2i", 0.2653, 0.6495, 0.4767], ["C", "2i", 0.319, 0.8292, 0.9903], ["C", "2i", 0.3344, 0.381, 0.4171], ["C", "2i", 0.3662, 0.6928, 0.9282], ["C", "2i", 0.3843, 0.6737, 0.3543], ["C", "2i", 0.394, 0.9346, 0.8961], ["C", "2i", 0.4483, 0.4086, 0.294], ["C", "2i", 0.4761, 0.5545, 0.2644], ["C", "2i", 0.4843, 0.8593, 0.7794], ["H", "2i", 0.0049, 0.804, 0.8564], ["H", "2i", 0.0188, 0.2489, 0.9034], ["H", "2i", 0.0501, 0.8927, 0.3363], ["H", "2i", 0.1255, 0.1931, 0.3879], ["H", "2i", 0.1225, 0.0089, 0.7609], ["H", "2i", 0.1387, 0.4222, 0.073], ["H", "2i", 0.2113, 0.0621, 0.1934], ["H", "2i", 0.2462, 0.2043, 0.6534], ["H", "2i", 0.2404, 0.8483, 0.0925], ["H", "2i", 0.3168, 0.2666, 0.445], ["H", "2i", 0.3384, 0.5845, 0.9667], ["H", "2i", 0.3812, 0.0535, 0.911], ["H", "2i", 0.4071, 0.7861, 0.3309], ["H", "2i", 0.4323, 0.4216, 0.829], ["H", "2i", 0.4498, 0.0963, 0.3164], ["O", "2i", 0.3143, 0.9477, 0.5017], ["N", "2i", 0.1426, 0.4662, 0.6353], ["N", "2i", 0.1654, 0.7653, 0.5715], ["N", "2i", 0.4672, 0.7108, 0.7988]], "relaxed_in": "r²SCAN+rVV10", "starting_structure": "a measured one from the Crystallography Open Database"}, "values": {"filled_shells": {"C 2p": {"electrons_per_atom": 2.8, "centre_eV": -5.34, "lower_mark_eV": -9.7, "upper_mark_eV": -1.0}, "H 1s": {"electrons_per_atom": 0.7, "centre_eV": -6.46, "lower_mark_eV": -10.3, "upper_mark_eV": -3.9}, "O 2p": {"electrons_per_atom": 4.6, "centre_eV": -3.85, "lower_mark_eV": -7.3, "upper_mark_eV": -1.4}, "N 2p": {"electrons_per_atom": 3.1, "centre_eV": -6.22, "lower_mark_eV": -10.6, "upper_mark_eV": -1.2}}, "shares_within_0.3_eV_of_the_valence_band_top_percent": {"C 2p": 70, "N 2p": 21, "O 2p": 5, "H 1s": 3, "the rest": 1}, "shares_within_0.3_eV_of_the_conduction_band_bottom_percent": {"C 2p": 85, "O 2p": 6, "H 1s": 3, "N 2p": 1, "the rest": 5}, "shares_of_the_highest_filled_state_percent": {"C 2p": 65, "N 2p": 24, "O 2p": 6, "H 1s": 3, "the rest": 1}, "shares_of_the_lowest_empty_state_percent": {"C 2p": 86, "O 2p": 6, "H 1s": 3, "N 2p": 1, "the rest": 5}}, "ground_state": {"method": "r²SCAN+rVV10", "program": "our DFT code", "energy_above_hull_meV_per_atom": 195, "magnetic_order": "none"}, "notes_on_the_results": {"notes": ["What a shell has below the lowest energy that is counted, as in the 2s bands of N, O and F, is left out, so its count can be short. That limit may run through a band here, so the marks and centres of H 1s and N 2p may depend on it.", "The remaining notes are on the crystal's structure and ground state.", "Its volume ends 7% smaller than in the measured structure from which it began. The calculation leaves out thermal and zero-point expansion."]}, "run_times": {"this_property": ["Our DFT code, r²SCAN+rVV10 single point with density of states (74 atoms, 36 k-points, 336-point k-mesh for the density of states): 5.3 min on 16 vCPUs (Intel Xeon)."]}}